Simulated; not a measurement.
{"title": "On fluorinated α-Al₂O₃(0001), with 10.2 F per nm², one Al atom takes 3 OiPr in exchange for the surface's halide", "sort": "ligand exchange", "process": "A model of a step in thermal atomic layer etching. Materials and reagents are varied systematically, so this pair needn't be a known or workable etch.", "surface": "fluorinated α-Al₂O₃(0001), with 10.2 F per nm². The reacting atom is one of the top Al atoms, chosen for its bonds to F. As prepared it has 2 O and 2 F as neighbours, of which 1 F is terminal. But the starting surface here is a rebuilt form that a search found, 0.97 eV below the prepared one in r²SCAN+rVV10, in which the Al atom has moved 5.5 Å and has 3 F and 3 O as neighbours.", "notation": "Each energy is that of its equation's right side less the left, so it's negative where energy is released. What isn't in square brackets is a gas. OiPr is isopropoxide.", "series": [{"series": "On fluorides and fluorinated surfaces, a metal atom takes 3 OiPr in exchange for the surface's halide", "what_changes": "the surface", "here": "fluorinated α-Al₂O₃(0001), with 10.2 F per nm²"}, {"series": "On fluorinated α-Al₂O₃(0001), with 10.2 F per nm², one Al atom takes 3 of an anionic ligand in exchange for the surface's halide", "what_changes": "the ligand", "here": "OiPr"}, {"series": "On fluorinated α-Al₂O₃(0001), with 10.2 F per nm², one Al atom takes one OiPr after another", "what_changes": "their number", "here": 3}, {"series": "On fluorides and fluorinated surfaces, a metal atom takes as many OiPr as its valence", "what_changes": "the surface", "here": "fluorinated α-Al₂O₃(0001), with 10.2 F per nm²"}], "method": {"slab": "The slab was cut from the bulk crystal, with 4 Al–O₃–Al layers, of which the lowest is held. Some of the top layer's O were each exchanged for two F, at places that were sought with the learned potential PET-MAD and ranked in r²SCAN+rVV10. Its back has the same ending, which is held too. For this record DFT relaxed all but the 42 held atoms of the slab's 154 (Al₅₆O₇₀F₂₈), in a periodic cell of 12.58 by 12.58 Å at 120° (1.37 nm²) that is 30 Å high.", "dft": "Plane-wave PAW DFT in our DFT code, with a cutoff of 570 eV (around which the plane waves fade out), the Γ point alone, Gaussian smearing of 0.02 eV and a dipole correction. Each gas is one molecule in a box, at the same cutoff. Structures were converged on r²SCAN+rVV10's own forces, to 0.03 eV/Å unless a doubt says otherwise, by our optimiser, in which a learned potential only chooses the next point. Each energy is then a single point with a search for lower electronic states, magnetic ones included. The values in HSE06-D3(BJ), rev-vdW-DF2, RPBE and ωB97M-V are such single points on r²SCAN+rVV10's structures, and not those methods' own minima or saddles. RPBE has no dispersion term, so can put a state that dispersion binds, as it does a large adsorbed molecule, far too high.", "search": "Each changed surface was searched with the potential PET-MAD-S 1.6, learned from r²SCAN without spin, with D3(BJ) added, in 432 to 672 relaxations from random starts, short hot dynamics, ligands placed anew and hops of anions. Only forms in which every ligand is whole and bonded to the reacting atom, and no other metal atom has moved by over 1.6 Å, were counted. Those counts include a deeper search, from new starts and with more moves of anions, for the starting surface, the surface with 2 OiPr on its Al atom and 2 F fewer, the surface with 3 OiPr on its Al atom and 3 F fewer and the surface without its Al atom and 3 F. The prepared surface stays the start unless DFT puts another form over 0.1 eV lower. A further search began from a form of the state before that DFT had relaxed. The vacancy was also searched without the limit on moves, which found nothing over 0.1 eV below the given form. More starts were then made from these states' forms and their relatives' (with other ligands, or more or fewer, on this slab or a like one), and most were first relaxed and ranked with a second learned potential. Such a start led DFT to the given form of [the starting surface], [the surface with 2 OiPr on its Al atom and 2 F fewer] and [the surface without its Al atom and 3 F]. This record's counts and times leave out that ranking, and the starts that weren't kept. Molecules' shapes and spins were searched with the learned potential OrbMol-v2. DFT relaxed the lowest one or few of each, and its own lowest is given. A lower form may exist."}, "known_errors": ["This sort missed our check against the temperatures at which chlorosilanes and TiCl₄ begin to etch fluoride powders, which tests only an order. Over 17 cases, the energy of an atom's whole removal from one flat face in r²SCAN+rVV10 put 28 of 38 like pairs (74%) in the measured order, where the mark was 75% and chance gives 50%. Those cases rest on seven slabs, and no other ligand or sort of surface was tested.", "A search with twice the effort and another seed led DFT to a form of one of the changed surfaces over 0.1 eV lower in 11 of 46 repeated cases (by up to 1.33 eV). Those repeats were made without any deeper search. On halides, slabs with 1.5 to 2.1 times the atoms changed 12 cases' energies by 0.076 eV on average (2.1% of their mean size), and by at most 0.22. VASP, on the same structures and where it found the same total moments, changed 26 cases' energies by 0.035 eV on average (1.3% of their mean size), and by at most 0.18. A finer k-mesh changed 24 cases' energies by 0.007 eV on average (0.2% of their mean size), and by at most 0.08.", "With two or more ligands on the atom, one search alone can miss a far lower form. ", "Molecules and crystals passed our check of the changes between like cases, against measured or tabulated enthalpies, which include the vibrations that these energies lack. r²SCAN+rVV10's mean errors, with their shares of the enthalpies' mean size, were 0.17 eV (5%) for 19 sublimations of halides, 0.10 eV (9%) for 13 gaseous dimers and adducts, 0.31 eV (33%) for 9 gas reactions that each exchange two to four F for Cl (half of it from InF₃ alone) and 0.33 eV (35%) for 4 reactions that form gaseous acetylacetonates. In the first two groups its values mostly lie above the enthalpies. On r²SCAN+rVV10's structures the four shares were 4, 8, 50 and 52% in HSE06-D3(BJ); 11, 10, 39 and 46% in rev-vdW-DF2; 43, 42, 41 and 53% in RPBE; 4, 5, 35 and 24% in ωB97M-V.", "Energies are electronic ones, extrapolated to no smearing, with no zero-point, thermal or entropy terms and no spin–orbit coupling. They hold for this slab and coverage, and the slab's size wasn't varied for this case.", "These are differences between minima. No barrier was calculated, nor any decomposition of the ligands, and each gas is the one written molecule, though some would condense or form larger ones."], "values": [{"quantity": "energy to take up the last ligand from its acid", "definition": "[the surface with 2 OiPr on its Al atom and 2 F fewer] + iPrOH → [the surface with 3 OiPr on its Al atom and 3 F fewer] + HF", "eV": {"r²SCAN+rVV10": 0.14, "HSE06-D3(BJ)": 0.04, "rev-vdW-DF2": 0.13, "RPBE": 0.89, "ωB97M-V": 0.01}, "agreement": "The 4 methods with dispersion agree on the sign, and span 0.13 eV, or 93% of r²SCAN+rVV10's value. RPBE, without dispersion, has the same sign as r²SCAN+rVV10."}, {"quantity": "energy for the atom to leave with its ligands", "definition": "[the surface with 3 OiPr on its Al atom and 3 F fewer] → [the surface without its Al atom and 3 F] + Al(OiPr)₃", "eV": {"r²SCAN+rVV10": 6.8, "HSE06-D3(BJ)": 6.83, "rev-vdW-DF2": 6.13, "RPBE": 3.47, "ωB97M-V": 6.87}, "agreement": "The 4 methods with dispersion agree on the sign, and span 0.74 eV, or 11% of r²SCAN+rVV10's value. RPBE, without dispersion, has the same sign as r²SCAN+rVV10."}, {"quantity": "energy for the atom to leave as its plain halide", "definition": "[the starting surface] → [the surface without its Al atom and 3 F] + AlF₃", "eV": {"r²SCAN+rVV10": 4.46, "HSE06-D3(BJ)": 4.29, "rev-vdW-DF2": 3.89, "RPBE": 2.86, "ωB97M-V": 4.3}, "agreement": "The 4 methods with dispersion agree on the sign, and span 0.57 eV, or 13% of r²SCAN+rVV10's value. RPBE, without dispersion, has the same sign as r²SCAN+rVV10."}, {"quantity": "energy of the whole removal from this site", "definition": "[the starting surface] + 3 iPrOH → [the surface without its Al atom and 3 F] + Al(OiPr)₃ + 3 HF", "eV": {"r²SCAN+rVV10": 5.95, "HSE06-D3(BJ)": 5.67, "rev-vdW-DF2": 5.31, "RPBE": 4.62, "ωB97M-V": 5.71}, "agreement": "The 4 methods with dispersion agree on the sign, and span 0.64 eV, or 11% of r²SCAN+rVV10's value. RPBE, without dispersion, has the same sign as r²SCAN+rVV10."}], "states": {"about": "All of these are r²SCAN+rVV10's, unless a key names another method. An atom's number is its place in the cell, and a bonded neighbour is any atom within about 1.3 times the sum of the covalent radii. A slab's gap and edges are those of the whole thin slab at its k-points, surface states and underside included, so they aren't the material's own. Where a molecule has no bound empty level, its LUMO is a state of its box. The dipole is the whole cell's, and is positive where its positive end is on top. Numbers differ from state to state. Positions are those of the reacting atom, its ligands and their bonded neighbours, or of the atoms around a vacancy, with the vacuum along +z.", "each": [{"state": "the starting surface", "formula": "Al₅₆O₇₀F₂₈", "other_starts_relaxed_by_dft_lie_higher_by_eV": [0.2, 0.27, 0.4, 0.97], "bonded_neighbours_Å": {"Al144": "F136 1.73, F149 1.85, F150 1.91, O127 1.89, O125 1.92, O121 1.93"}, "bonds_that_tie_it_to_the_surface_Å": {"Al144": [1.73, 1.85, 1.89, 1.91, 1.92, 1.93]}, "bader_charges_e": {"Al144": 2.62}, "gap_eV": {"r²SCAN+rVV10": 5.84, "HSE06-D3(BJ)": 6.89}, "band_edges_from_the_vacuum_eV": {"r²SCAN+rVV10": {"highest_filled": -8.89, "lowest_empty": -3.05}, "HSE06-D3(BJ)": {"highest_filled": -9.8, "lowest_empty": -2.9}}, "dipole_e_Å": 0.89, "positions_Å": "O121 10.51 3.51 14.92; O125 9.64 1.13 14.73; O127 12.09 1.51 14.76; F136 9.49 2.67 16.96; Al144 10.77 1.96 16.04; F149 10.54 0.27 16.77; F150 12.40 2.51 16.88"}, {"state": "the surface with 2 OiPr on its Al atom and 2 F fewer", "formula": "Al₅₆C₆H₁₄O₇₂F₂₆", "other_starts_relaxed_by_dft_lie_higher_by_eV": [0.05, 0.27, 0.27, 3.53, 3.55, 3.55, 3.63], "bonded_neighbours_Å": {"Al144": "F149 1.75, O153 1.86, O164 1.91, O127 1.92, O125 1.95, O121 2.01"}, "bonds_that_tie_it_to_the_surface_Å": {"Al144": [1.75, 1.92, 1.95, 2.01]}, "ligands'_bonds_to_metal_atoms_Å": ["OiPr: O153–Al143 1.80, O153–Al144 1.86", "OiPr: O164–Al144 1.91, O164–Al145 1.79"], "rise_from_its_starting_place_Å": 0.07, "bader_charges_e": {"Al144": 2.61, "O153": -1.46, "O164": -1.46, "sum over the ligands": -1.65}, "gap_eV": {"r²SCAN+rVV10": 6.25, "HSE06-D3(BJ)": 7.32}, "dipole_e_Å": 1.96}, {"state": "the surface with 3 OiPr on its Al atom and 3 F fewer", "formula": "Al₅₆C₉H₂₁O₇₃F₂₅", "other_starts_relaxed_by_dft_lie_higher_by_eV": [0.09, 0.18, 3.91, 3.91, 3.93, 4.35], "bonded_neighbours_Å": {"Al144": "O163 1.79, O152 1.89, O174 1.93, O127 1.95, O125 1.97, O121 2.02"}, "bonds_that_tie_it_to_the_surface_Å": {"Al144": [1.95, 1.97, 2.02]}, "ligands'_bonds_to_metal_atoms_Å": ["OiPr: O152–Al143 1.81, O152–Al144 1.89", "OiPr: O163–Al141 1.86, O163–Al144 1.79", "OiPr: O174–Al144 1.93, O174–Al145 1.79"], "rise_from_its_starting_place_Å": 0.12, "bader_charges_e": {"Al144": 2.6, "O152": -1.45, "O163": -1.46, "O174": -1.46, "sum over the ligands": -2.52}, "gap_eV": {"r²SCAN+rVV10": 6.29, "HSE06-D3(BJ)": 7.32}, "band_edges_from_the_vacuum_eV": {"r²SCAN+rVV10": {"highest_filled": -7.24, "lowest_empty": -0.95}, "HSE06-D3(BJ)": {"highest_filled": -8.12, "lowest_empty": -0.8}}, "dipole_e_Å": 2.22, "positions_Å": "O121 10.51 3.51 14.94; O125 9.63 1.12 14.76; O127 12.08 1.51 14.77; Al141 8.88 3.98 15.78; Al143 9.91 -0.57 15.31; Al144 10.78 1.92 16.15; Al145 13.44 2.41 15.45; O152 10.52 0.17 16.85; C153 11.37 -0.56 17.81; C154 11.12 -0.01 19.20; C155 11.06 -2.03 17.72; H156 12.41 -0.38 17.51; H157 10.13 -0.29 19.55; H158 11.86 -0.43 19.88; H159 11.20 1.07 19.23; H160 11.36 -2.44 16.75; H161 11.63 -2.58 18.47; H162 9.99 -2.22 17.90; O163 9.43 2.71 17.03; C164 8.62 2.27 18.17; C165 7.15 2.32 17.83; C166 8.96 3.12 19.38; H167 8.91 1.23 18.35; H168 6.81 3.34 17.65; H169 6.91 1.71 16.95; H170 6.58 1.92 18.67; H171 10.02 3.04 19.64; H172 8.38 2.78 20.24; H173 8.73 4.16 19.18; O174 12.46 2.45 16.94; C175 12.86 3.19 18.14; C176 12.16 4.53 18.18; C177 14.37 3.31 18.10; H178 12.56 2.57 18.99; H179 12.52 5.16 17.37; H180 11.08 4.43 18.09; H181 12.39 5.05 19.11; H182 14.68 3.92 17.24; H183 14.74 3.84 18.98; H184 14.85 2.34 18.05"}, {"state": "iPrOH", "formula": "C₃H₈O", "bonded_neighbours_Å": {"H1": "O2 0.96"}, "bader_charges_e": {"H1": 0.55, "O2": -1.11}}, {"state": "HF", "formula": "HF", "bonded_neighbours_Å": {"H1": "F2 0.92"}, "bader_charges_e": {"H1": 0.72, "F2": -0.72}}, {"state": "the surface without its Al atom and 3 F", "formula": "Al₅₅O₇₀F₂₅", "other_starts_relaxed_by_dft_lie_higher_by_eV": [0.55, 0.56, 0.66, 0.76, 0.76, 0.93], "bonded_neighbours_Å": {"O125": "Al143 1.69, Al119 1.81, Al106 1.92", "O127": "Al144 1.74, Al113 1.78, Al106 1.87", "O121": "Al141 1.74, Al117 1.78, Al106 1.86", "Al141": "F147 1.64, F134 1.88, O133 1.74, O121 1.74", "Al143": "O125 1.69, O120 1.70, O129 1.71", "F148": "Al144 1.64", "Al119": "O133 1.77, O125 1.81, O88 1.90, O101 1.94, O98 2.00, F136 1.81", "F136": "Al119 1.81, Al110 1.83"}, "gap_eV": {"r²SCAN+rVV10": 5.66, "HSE06-D3(BJ)": 6.65}, "dipole_e_Å": 0.97, "positions_Å": "Al119 8.04 1.61 13.92; O121 10.47 3.60 14.77; O125 9.54 1.13 14.81; O127 12.18 1.55 14.78; F136 6.96 0.37 14.67; Al141 8.96 3.99 15.53; Al143 9.84 -0.53 15.00; F148 13.44 2.67 17.14"}, {"state": "Al(OiPr)₃", "formula": "AlC₉H₂₁O₃", "other_starts_relaxed_by_dft_lie_higher_by_eV": [0.05], "bonded_neighbours_Å": {"Al1": "O2 1.68, O13 1.68, O24 1.68"}, "bader_charges_e": {"Al1": 2.54, "O2": -1.43, "O13": -1.43, "O24": -1.43}, "homo_lumo_gap_eV": {"r²SCAN+rVV10": 5.94, "HSE06-D3(BJ)": 6.66}, "positions_Å": "Al1 8.80 9.71 10.38; O2 8.07 8.56 9.39; C3 7.80 8.52 7.99; C4 7.04 7.24 7.70; C5 9.10 8.61 7.20; H6 7.17 9.37 7.73; H7 7.66 6.37 7.95; H8 6.13 7.19 8.29; H9 6.78 7.17 6.64; H10 9.75 7.77 7.46; H11 8.90 8.58 6.13; H12 9.62 9.54 7.43; O13 9.27 11.19 9.74; C14 9.89 12.34 10.32; C15 11.27 11.98 10.84; C16 9.00 12.93 11.40; H17 10.00 13.07 9.50; H18 11.88 11.54 10.05; H19 11.18 11.25 11.66; H20 11.78 12.86 11.23; H21 8.89 12.22 12.22; H22 8.02 13.17 11.00; H23 9.44 13.85 11.80; O24 9.02 9.37 12.01; C25 8.79 8.19 12.78; C26 9.05 8.51 14.24; C27 9.68 7.06 12.28; H28 7.74 7.89 12.66; H29 8.41 9.34 14.56; H30 10.09 8.82 14.37; H31 8.85 7.65 14.87; H32 10.73 7.35 12.37; H33 9.47 6.84 11.23; H34 9.52 6.15 12.86"}, {"state": "AlF₃", "formula": "AlF₃", "bonded_neighbours_Å": {"Al1": "F4 1.63, F3 1.63, F2 1.63"}, "bader_charges_e": {"Al1": 2.6, "F4": -0.87}}]}, "run_times": ["r²SCAN+rVV10 relaxation in our DFT code, with the learned potential PET-MAD choosing the steps, 44 runs (150 to 184 atoms): 59 to 509 s each on 16 vCPUs (AMD EPYC, AMD EPYC 9755, Intel Xeon, Intel Xeon 6975P-C).", "r²SCAN+rVV10 single point in our DFT code, with a search for lower electronic states, 43 runs (150 to 184 atoms): 54 to 271 s each on 16 vCPUs (AMD EPYC, AMD EPYC 9755, Intel Xeon, Intel Xeon 6975P-C).", "search for low forms with the learned potential PET-MAD and D3(BJ), 15 runs (150 to 184 atoms): 941 to 7,473 s each on 16 vCPUs (AMD EPYC, Intel Xeon).", "search for low forms with the learned potential PET-MAD and D3(BJ), 2 runs (154 atoms): 2,964 to 3,187 s each on 32 vCPUs (AMD EPYC, Intel Xeon).", "rev-vdW-DF2 single point in our DFT code, with a search for lower electronic states, 5 runs (150 to 184 atoms): 95 to 132 s each on 16 vCPUs (AMD EPYC 9755).", "RPBE single point in our DFT code, with a search for lower electronic states, 5 runs (150 to 184 atoms): 62 to 81 s each on 16 vCPUs (AMD EPYC 9755, Intel Xeon).", "HSE06-D3(BJ) single point in our DFT code, with a search for lower electronic states, 5 runs (150 to 184 atoms): 13 to 21 s each on one H100.", "ωB97M-V single point in our DFT code, with a search for lower electronic states, 5 runs (150 to 184 atoms): 31 to 36 s each on one H100.", "search for a molecule's low forms with the learned potential OrbMol-v2, 4 runs (2 to 34 atoms): 16 to 201 s each on 8 vCPUs (AMD EPYC).", "r²SCAN+rVV10 relaxation of a molecule in our DFT code, with the learned potential OrbMol-v2 choosing the steps, 5 runs (2 to 34 atoms): 12 to 77 s each on 16 vCPUs (AMD EPYC, Intel Xeon).", "r²SCAN+rVV10 single point of a molecule in our DFT code, with a search for lower electronic states, 3 runs (2 to 12 atoms): 29 to 40 s each on 8 vCPUs (AMD EPYC).", "rev-vdW-DF2 single point of a molecule in our DFT code, with a search for lower electronic states, 3 runs (2 to 12 atoms): 18 to 24 s each on 8 vCPUs (AMD EPYC).", "RPBE single point of a molecule in our DFT code, with a search for lower electronic states, 3 runs (2 to 12 atoms): 9 to 14 s each on 8 vCPUs (AMD EPYC).", "HSE06-D3(BJ) single point of a molecule in our DFT code, with a search for lower electronic states, 3 runs (2 to 12 atoms): 19 to 32 s each on 8 vCPUs (AMD EPYC).", "a run of our DFT code that needed more memory (12 atoms): 41 s on 8 vCPUs (AMD EPYC).", "ωB97M-V single point of a molecule in our DFT code, with a search for lower electronic states (12 atoms): 16 s on one H200.", "ωB97M-V single point of a molecule in our DFT code, with a search for lower electronic states, 2 runs (2 to 4 atoms): 63 to 66 s each on 8 vCPUs (AMD EPYC).", "r²SCAN+rVV10 single point of a molecule in our DFT code, with a search for lower electronic states, 2 runs (34 atoms): 71 to 167 s each on 16 vCPUs (Intel Xeon).", "rev-vdW-DF2 single point of a molecule in our DFT code, with a search for lower electronic states (34 atoms): 33 s on 16 vCPUs (AMD EPYC).", "RPBE single point of a molecule in our DFT code, with a search for lower electronic states (34 atoms): 25 s on 16 vCPUs (AMD EPYC).", "HSE06-D3(BJ) single point of a molecule in our DFT code, with a search for lower electronic states (34 atoms): 96 s on 16 vCPUs (Intel Xeon).", "ωB97M-V single point of a molecule in our DFT code, with a search for lower electronic states (34 atoms): 378 s on 16 vCPUs (Intel Xeon 6975P-C)."]}